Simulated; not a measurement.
{"material": "amorphous La₀.₆Ba₀.₄O₁.₃ on Ge", "family": "amorphous insulators on silicon, germanium and other cubic channels", "design": {"channel": "Ge", "host": "La", "guest": "Ba", "share": 0.4, "nitrogen": 0}, "what": "one periodic stack of amorphous La₀.₆Ba₀.₄O₁.₃ and Ge(001), with two interfaces", "formula": "Ba19La28Ge88O77", "method": "A stack is periodic, with two abrupt interfaces on Ge(001), and has no native oxide, interlayer, hydrogen or fixed charge. The insulator has just enough extra anions to take the electrons of the faces' cut bonds. The insulator was melted and quenched between the faces by the learned potential PET-MAD, with every mass set to 25 u, under restraints that keep the channel whole, its back bonds free of anions, the anions apart and the film unpolarised. Then r²SCAN relaxed it for up to about eight steps at one k-point, with the channel's inner planes held, and lined up the two sides by the potentials at their atoms. The insulator's edges are medians over 6 cells of the glass alone, which PET-MAD quenched and r²SCAN relaxed. They are from PBE0 with 1/ε∞ of exact exchange, in one snapshot of PET-MAD's zero-point and 300 K vibrations. The channel's edges are HSE06's at r²SCAN's lattice, with the valence edge raised as spin–orbit coupling raises r²SCAN's. The code is our DFT code, but for the channel's lattice and spin–orbit shift and the glass's ε∞, which are VASP's.", "check_against_measurements": {"summary": "This method failed its check, against internal photoemission from one group on 12 channels and photoemission from seven groups on silicon. Between channels, a change in the insulator's conduction edge over the channel's valence edge was 0.68 eV off (root mean square), where 0.5 was allowed and predicting no change gives 0.70. A change of insulator was 0.69 eV off for electrons, against 0.64, and 0.87 for holes, against 0.92. Without silica, both were about twice as far off as predicting no change. Against internal photoemission, the conduction edges of insulators other than silica lay 0.5 eV too low on silicon, on average, and 0.5 eV too high on germanium. Barriers for holes were 0.7 eV too high on average, and Al₂O₃'s and HfO₂'s on silicon 0.9 to 2.3 eV too high. Nine of the alloy channels weren't compared, SiGe among them. The channel's gap, which the barrier for electrons subtracts, is unchecked, as are the density, the permittivity and the bonds.", "properties": {}}, "caveats": ["The potential feels no long-range field, and it sets where the ions near the interface end up, and so the interface's dipole. Melting eight pairs again in r²SCAN moved their mean barriers by up to 0.7 eV, and the standard errors leave that out.", "A stack has a gap if r²SCAN gives it over 0.3 eV at its one k-point. The others are averaged in, and the mean is unsound if they are the majority.", "By our own rule, a cell is partly crystallised if its cations' strongest Bragg peak is over half a perfect crystal's. Glassy ones have 0.15 to 0.4 of it, and some lie between.", "The hybrid's gaps of these glasses can miss those of real films by about 2 eV either way. Silica's is 9.9 eV against a measured 8.9 (Afanas'ev and Stesmans, 2000)."], "against_photoemission": "This very pair wasn't compared. In the check's Hf₂La₂O₇ on Ge, the insulator's conduction edge over the channel's valence edge is 0.71 eV above one group's measured value, and the barrier for holes is 0.65 eV below what follows from that group's gap of the insulator. This design may miss by another amount.", "this_stack": {"electron_barrier_ev": 2.659, "hole_barrier_ev": 1.231, "r2scan_gap_at_one_k_point_ev": 0.047}, "mean_of_all_stacks": {"electron_barrier_ev": 2.365, "hole_barrier_ev": 1.526, "percent_with_a_gap": 50.0}, "partly_crystallised": false, "strongest_bragg_peak_of_the_cations": 0.17, "mean_atom_of_the_channel_faces": {"bonds_to_insulator_anions": 1.875, "bonds_to_insulator_cations": 0.0, "bonds_along_the_face": 0.125, "share_with_under_four_bonds": 0.0}, "largest_force_left_ev_angstrom": 0.232, "quench_ps": 14.4, "structure_from_learned_potential": {"lattice_angstrom": [[11.361, 0.0, 0.0], [0.0, 11.361, 0.0], [0.0, 0.0, 36.178]], "sites_fractional": [["Ge", 0.9834, 0.9877, 0.3933], ["Ge", 0.2744, 0.2575, 0.389], ["Ge", 0.9724, 0.4513, 0.3942], ["Ge", 0.2679, 0.768, 0.3898], ["Ge", 0.4886, 0.9835, 0.3923], ["Ge", 0.7942, 0.3062, 0.3945], ["Ge", 0.4746, 0.4864, 0.3901], ["Ge", 0.7747, 0.7613, 0.3933], ["Ge", 0.1236, 0.3673, 0.3534], ["Ge", 0.386, 0.1221, 0.3508], ["Ge", 0.1251, 0.88, 0.3531], ["Ge", 0.3709, 0.6241, 0.35], ["Ge", 0.6319, 0.3813, 0.3554], ["Ge", 0.8699, 0.1329, 0.3561], ["Ge", 0.6281, 0.8688, 0.355], ["Ge", 0.8873, 0.6188, 0.3558], ["Ge", 0.9988, 0.2454, 0.3142], ["Ge", 0.2506, 0.0033, 0.3139], ["Ge", 0.0029, 0.7494, 0.315], ["Ge", 0.2433, 0.4977, 0.3136], ["Ge", 0.5083, 0.2538, 0.3145], ["Ge", 0.7482, 0.0018, 0.316], ["Ge", 0.5023, 0.7499, 0.3141], ["Ge", 0.7526, 0.5063, 0.315], ["Ge", 0.125, 0.125, 0.2748], ["Ge", 0.375, 0.375, 0.2748], ["Ge", 0.125, 0.625, 0.2748], ["Ge", 0.375, 0.875, 0.2748], ["Ge", 0.625, 0.125, 0.2748], ["Ge", 0.875, 0.375, 0.2748], ["Ge", 0.625, 0.625, 0.2748], ["Ge", 0.875, 0.875, 0.2748], ["Ge", 0.0, 0.0, 0.2355], ["Ge", 0.25, 0.25, 0.2355], ["Ge", 0.0, 0.5, 0.2355], ["Ge", 0.25, 0.75, 0.2355], ["Ge", 0.5, 0.0, 0.2355], ["Ge", 0.75, 0.25, 0.2355], ["Ge", 0.5, 0.5, 0.2355], ["Ge", 0.75, 0.75, 0.2355], ["Ge", 0.125, 0.375, 0.1963], ["Ge", 0.375, 0.125, 0.1963], ["Ge", 0.125, 0.875, 0.1963], ["Ge", 0.375, 0.625, 0.1963], ["Ge", 0.625, 0.375, 0.1963], ["Ge", 0.875, 0.125, 0.1963], ["Ge", 0.625, 0.875, 0.1963], ["Ge", 0.875, 0.625, 0.1963], ["Ge", 0.0, 0.25, 0.157], ["Ge", 0.25, 0.0, 0.157], ["Ge", 0.0, 0.75, 0.157], ["Ge", 0.25, 0.5, 0.157], ["Ge", 0.5, 0.25, 0.157], ["Ge", 0.75, 0.0, 0.157], ["Ge", 0.5, 0.75, 0.157], ["Ge", 0.75, 0.5, 0.157], ["Ge", 0.125, 0.125, 0.1178], ["Ge", 0.375, 0.375, 0.1178], ["Ge", 0.125, 0.625, 0.1178], ["Ge", 0.375, 0.875, 0.1178], ["Ge", 0.625, 0.125, 0.1178], ["Ge", 0.875, 0.375, 0.1178], ["Ge", 0.625, 0.625, 0.1178], ["Ge", 0.875, 0.875, 0.1178], ["Ge", 0.0049, 0.9955, 0.0766], ["Ge", 0.2525, 0.2468, 0.0763], ["Ge", 0.0008, 0.4998, 0.078], ["Ge", 0.2511, 0.7494, 0.0771], ["Ge", 0.499, 0.999, 0.0777], ["Ge", 0.7546, 0.2459, 0.0787], ["Ge", 0.5011, 0.4993, 0.077], ["Ge", 0.7511, 0.7469, 0.0763], ["Ge", 0.1237, 0.373, 0.0386], ["Ge", 0.3741, 0.117, 0.0354], ["Ge", 0.1311, 0.8731, 0.0351], ["Ge", 0.3742, 0.6233, 0.0366], ["Ge", 0.6306, 0.3703, 0.0395], ["Ge", 0.8786, 0.121, 0.0384], ["Ge", 0.6201, 0.871, 0.038], ["Ge", 0.8793, 0.6221, 0.0362], ["Ge", 0.9887, 0.2606, 0.9991], ["Ge", 0.2695, 0.9786, 0.9922], ["Ge", 0.0251, 0.7269, 0.9963], ["Ge", 0.2321, 0.5088, 0.9982], ["Ge", 0.5257, 0.2256, 0.0006], ["Ge", 0.736, 0.0097, 0.0014], ["Ge", 0.4782, 0.769, 0.9968], ["Ge", 0.7753, 0.4707, 0.9991], ["O", 0.8727, 0.8803, 0.4076], ["La", 0.6146, 0.9644, 0.6506], ["O", 0.3721, 0.8803, 0.4061], ["Ba", 0.9146, 0.1708, 0.5789], ["O", 0.7001, 0.8489, 0.8745], ["O", 0.349, 0.3128, 0.8444], ["La", 0.2827, 0.5428, 0.4596], ["Ba", 0.0392, 0.4326, 0.9224], ["O", 0.7826, 0.9646, 0.9577], ["La", 0.7354, 0.341, 0.5134], ["La", 0.7382, 0.6585, 0.5819], ["O", 0.9851, 0.7812, 0.9525], ["Ba", 0.9944, 0.0085, 0.9326], ["Ba", 0.1164, 0.1462, 0.6923], ["O", 0.6553, 0.1401, 0.7676], ["La", 0.3856, 0.4476, 0.5483], ["O", 0.5149, 0.4318, 0.6795], ["Ba", 0.688, 0.1488, 0.9125], ["La", 0.0432, 0.1172, 0.8391], ["La", 0.5697, 0.2589, 0.7154], ["O", 0.5465, 0.5447, 0.5824], ["O", 0.0297, 0.3753, 0.7672], ["O", 0.5401, 0.3991, 0.5038], ["Ba", 0.2267, 0.9617, 0.4614], ["O", 0.2555, 0.723, 0.7438], ["Ba", 0.9222, 0.642, 0.4749], ["O", 0.6456, 0.1299, 0.5108], ["O", 0.5203, 0.9686, 0.8146], ["O", 0.5392, 0.0473, 0.4324], ["La", 0.2351, 0.3081, 0.7817], ["O", 0.2455, 0.8044, 0.6204], ["La", 0.7562, 0.6379, 0.7754], ["O", 0.2532, 0.4313, 0.7258], ["Ba", 0.2196, 0.84, 0.8077], ["O", 0.4474, 0.2822, 0.584], ["O", 0.4035, 0.6562, 0.6633], ["O", 0.8669, 0.0523, 0.8708], ["O", 0.6567, 0.7921, 0.5383], ["O", 0.1642, 0.5605, 0.8799], ["O", 0.7563, 0.3179, 0.5768], ["O", 0.3606, 0.6224, 0.5082], ["O", 0.4939, 0.0863, 0.8847], ["O", 0.7831, 0.839, 0.7949], ["O", 0.7442, 0.6992, 0.4359], ["O", 0.7416, 0.5271, 0.6375], ["La", 0.9067, 0.7939, 0.851], ["La", 0.1124, 0.5753, 0.7413], ["Ba", 0.2026, 0.7594, 0.9136], ["O", 0.87, 0.6066, 0.8731], ["La", 0.4177, 0.7189, 0.6006], ["O", 0.0464, 0.2208, 0.9562], ["La", 0.6368, 0.9814, 0.5548], ["O", 0.0362, 0.3157, 0.8581], ["Ba", 0.756, 0.7392, 0.9356], ["O", 0.2306, 0.5117, 0.8014], ["O", 0.2396, 0.1852, 0.4296], ["O", 0.1171, 0.5659, 0.6738], ["O", 0.3664, 0.8608, 0.9767], ["O", 0.6035, 0.6862, 0.7365], ["O", 0.2013, 0.7251, 0.4313], ["O", 0.9191, 0.2207, 0.5069], ["Ba", 0.7777, 0.0677, 0.4598], ["La", 0.8333, 0.2884, 0.7759], ["O", 0.5135, 0.4859, 0.8954], ["O", 0.4389, 0.2931, 0.764], ["La", 0.0274, 0.5037, 0.8297], ["O", 0.9117, 0.0915, 0.7909], ["O", 0.1943, 0.1054, 0.7972], ["O", 0.2243, 0.0197, 0.948], ["O", 0.2922, 0.5393, 0.5984], ["Ba", 0.9351, 0.883, 0.7423], ["O", 0.8949, 0.6357, 0.7297], ["La", 0.6883, 0.4676, 0.8565], ["O", 0.9057, 0.7568, 0.6015], ["La", 0.1022, 0.2478, 0.4812], ["O", 0.353, 0.7486, 0.8588], ["O", 0.4861, 0.972, 0.5959], ["O", 0.5325, 0.7099, 0.9552], ["La", 0.3009, 0.4567, 0.6634], ["O", 0.4982, 0.2821, 0.956], ["O", 0.2632, 0.252, 0.6535], ["Ba", 0.4304, 0.5478, 0.7575], ["O", 0.8227, 0.4667, 0.8067], ["O", 0.0809, 0.9007, 0.8666], ["O", 0.0888, 0.9191, 0.6909], ["O", 0.0222, 0.04, 0.437], ["O", 0.7511, 0.2808, 0.4397], ["La", 0.6123, 0.3658, 0.6164], ["O", 0.4766, 0.5681, 0.4303], ["Ba", 0.3289, 0.2096, 0.913], ["La", 0.5053, 0.8824, 0.871], ["La", 0.4962, 0.1909, 0.8195], ["O", 0.7688, 0.0075, 0.6028], ["O", 0.1272, 0.6142, 0.9785], ["O", 0.031, 0.4741, 0.4389], ["La", 0.6007, 0.6251, 0.6752], ["O", 0.6099, 0.7625, 0.627], ["O", 0.2235, 0.1169, 0.506], ["O", 0.6763, 0.2607, 0.843], ["La", 0.2754, 0.8163, 0.6848], ["O", 0.7947, 0.5462, 0.5174], ["O", 0.7145, 0.515, 0.9566], ["O", 0.635, 0.1218, 0.9855], ["O", 0.5737, 0.5507, 0.8151], ["O", 0.7798, 0.9224, 0.6885], ["O", 0.554, 0.175, 0.6525], ["La", 0.7403, 0.0243, 0.8211], ["O", 0.2874, 0.4518, 0.9563], ["O", 0.0014, 0.1057, 0.6387], ["O", 0.7528, 0.3477, 0.7215], ["O", 0.2443, 0.3892, 0.4972], ["O", 0.3684, 0.3762, 0.4066], ["O", 0.8834, 0.3689, 0.9813], ["Ba", 0.4443, 0.2117, 0.4801], ["La", 0.5018, 0.4957, 0.9541], ["Ba", 0.5879, 0.6347, 0.4898], ["O", 0.4417, 0.9398, 0.6892], ["Ba", 0.0985, 0.6467, 0.6081], ["O", 0.0172, 0.7067, 0.8038], ["La", 0.3494, 0.5277, 0.8544], ["Ba", 0.571, 0.9121, 0.7482], ["La", 0.9271, 0.9195, 0.6426], ["La", 0.3776, 0.1375, 0.6175], ["Ba", 0.8968, 0.4733, 0.6824]]}, "structure_after_r2scan": {"lattice_angstrom": [[11.361, 0.0, 0.0], [0.0, 11.361, 0.0], [0.0, 0.0, 36.178]], "sites_fractional": [["Ge", 0.9826, 0.9881, 0.3946], ["Ge", 0.2753, 0.2569, 0.3904], ["Ge", 0.972, 0.4524, 0.3944], ["Ge", 0.2647, 0.7678, 0.3908], ["Ge", 0.4854, 0.982, 0.3943], ["Ge", 0.796, 0.3082, 0.3952], ["Ge", 0.4748, 0.4861, 0.391], ["Ge", 0.7746, 0.7621, 0.3952], ["Ge", 0.1244, 0.3675, 0.3537], ["Ge", 0.3858, 0.1218, 0.3513], ["Ge", 0.1242, 0.8807, 0.3533], ["Ge", 0.3701, 0.6244, 0.3507], ["Ge", 0.6317, 0.3805, 0.3555], ["Ge", 0.8706, 0.1329, 0.3564], ["Ge", 0.6267, 0.869, 0.3557], ["Ge", 0.8851, 0.6202, 0.356], ["Ge", 0.999, 0.2455, 0.3144], ["Ge", 0.2509, 0.003, 0.314], ["Ge", 0.0019, 0.7495, 0.3153], ["Ge", 0.2441, 0.4974, 0.3141], ["Ge", 0.5079, 0.2537, 0.3148], ["Ge", 0.7487, 0.0014, 0.3165], ["Ge", 0.5015, 0.7497, 0.3145], ["Ge", 0.7521, 0.5057, 0.315], ["Ge", 0.125, 0.125, 0.2748], ["Ge", 0.375, 0.375, 0.2748], ["Ge", 0.125, 0.625, 0.2748], ["Ge", 0.375, 0.875, 0.2748], ["Ge", 0.625, 0.125, 0.2748], ["Ge", 0.875, 0.375, 0.2748], ["Ge", 0.625, 0.625, 0.2748], ["Ge", 0.875, 0.875, 0.2748], ["Ge", 0.0, 0.0, 0.2355], ["Ge", 0.25, 0.25, 0.2355], ["Ge", 0.0, 0.5, 0.2355], ["Ge", 0.25, 0.75, 0.2355], ["Ge", 0.5, 0.0, 0.2355], ["Ge", 0.75, 0.25, 0.2355], ["Ge", 0.5, 0.5, 0.2355], ["Ge", 0.75, 0.75, 0.2355], ["Ge", 0.125, 0.375, 0.1963], ["Ge", 0.375, 0.125, 0.1963], ["Ge", 0.125, 0.875, 0.1963], ["Ge", 0.375, 0.625, 0.1963], ["Ge", 0.625, 0.375, 0.1963], ["Ge", 0.875, 0.125, 0.1963], ["Ge", 0.625, 0.875, 0.1963], ["Ge", 0.875, 0.625, 0.1963], ["Ge", 0.0, 0.25, 0.157], ["Ge", 0.25, 0.0, 0.157], ["Ge", 0.0, 0.75, 0.157], ["Ge", 0.25, 0.5, 0.157], ["Ge", 0.5, 0.25, 0.157], ["Ge", 0.75, 0.0, 0.157], ["Ge", 0.5, 0.75, 0.157], ["Ge", 0.75, 0.5, 0.157], ["Ge", 0.125, 0.125, 0.1178], ["Ge", 0.375, 0.375, 0.1178], ["Ge", 0.125, 0.625, 0.1178], ["Ge", 0.375, 0.875, 0.1178], ["Ge", 0.625, 0.125, 0.1178], ["Ge", 0.875, 0.375, 0.1178], ["Ge", 0.625, 0.625, 0.1178], ["Ge", 0.875, 0.875, 0.1178], ["Ge", 0.0021, 0.9979, 0.0778], ["Ge", 0.2508, 0.2488, 0.0774], ["Ge", 0.9987, 0.5015, 0.0791], ["Ge", 0.249, 0.752, 0.0783], ["Ge", 0.4974, 0.001, 0.0783], ["Ge", 0.7521, 0.2474, 0.0795], ["Ge", 0.4986, 0.5015, 0.0783], ["Ge", 0.7486, 0.7499, 0.0774], ["Ge", 0.1211, 0.3747, 0.0403], ["Ge", 0.3712, 0.1201, 0.0367], ["Ge", 0.1282, 0.8766, 0.0371], ["Ge", 0.3726, 0.6271, 0.0387], ["Ge", 0.6255, 0.3719, 0.0414], ["Ge", 0.8749, 0.1218, 0.0397], ["Ge", 0.6208, 0.876, 0.0388], ["Ge", 0.8751, 0.6245, 0.0383], ["Ge", 0.9841, 0.263, 0.0016], ["Ge", 0.265, 0.9821, 0.994], ["Ge", 0.0187, 0.7329, 0.9995], ["Ge", 0.227, 0.5152, 0.0013], ["Ge", 0.5219, 0.2287, 0.0024], ["Ge", 0.7332, 0.0151, 0.0009], ["Ge", 0.4772, 0.7726, 0.9992], ["Ge", 0.7681, 0.4746, 0.0022], ["O", 0.8712, 0.8822, 0.408], ["La", 0.6192, 0.9626, 0.6532], ["O", 0.3688, 0.8791, 0.4067], ["Ba", 0.9162, 0.171, 0.5798], ["O", 0.6913, 0.8497, 0.8736], ["O", 0.3298, 0.3107, 0.8439], ["La", 0.2815, 0.5404, 0.4602], ["Ba", 0.0161, 0.4482, 0.9259], ["O", 0.7787, 0.9711, 0.9576], ["La", 0.7325, 0.3415, 0.5142], ["La", 0.7418, 0.6531, 0.5834], ["O", 0.9742, 0.786, 0.9567], ["Ba", 0.9863, 0.0159, 0.9282], ["Ba", 0.1249, 0.1545, 0.6929], ["O", 0.6301, 0.1308, 0.7705], ["La", 0.3812, 0.4514, 0.5498], ["O", 0.5062, 0.4288, 0.6823], ["Ba", 0.6812, 0.1723, 0.9108], ["La", 0.0217, 0.1487, 0.8352], ["La", 0.5543, 0.2498, 0.714], ["O", 0.543, 0.5455, 0.5839], ["O", 0.0104, 0.3159, 0.7909], ["O", 0.5359, 0.4018, 0.5046], ["Ba", 0.2255, 0.9566, 0.4631], ["O", 0.2623, 0.7353, 0.7467], ["Ba", 0.9225, 0.6409, 0.4775], ["O", 0.6434, 0.1293, 0.5113], ["O", 0.4819, 0.9608, 0.8175], ["O", 0.5339, 0.0424, 0.4349], ["La", 0.2257, 0.3066, 0.7807], ["O", 0.253, 0.8151, 0.6206], ["La", 0.7823, 0.6399, 0.7688], ["O", 0.2104, 0.4173, 0.7243], ["Ba", 0.2343, 0.8734, 0.8091], ["O", 0.445, 0.2803, 0.5818], ["O", 0.4085, 0.6599, 0.6643], ["O", 0.8523, 0.0699, 0.8715], ["O", 0.6499, 0.7877, 0.5414], ["O", 0.1463, 0.5627, 0.8809], ["O", 0.7559, 0.3161, 0.5764], ["O", 0.3549, 0.6234, 0.508], ["O", 0.4909, 0.0973, 0.8858], ["O", 0.7755, 0.842, 0.7932], ["O", 0.746, 0.7025, 0.4381], ["O", 0.7442, 0.5158, 0.6381], ["La", 0.9021, 0.7831, 0.848], ["La", 0.1115, 0.5961, 0.7405], ["Ba", 0.1859, 0.7565, 0.9132], ["O", 0.8541, 0.6062, 0.8769], ["La", 0.4278, 0.7306, 0.6019], ["O", 0.038, 0.2234, 0.9591], ["La", 0.6401, 0.9785, 0.5566], ["O", 0.0161, 0.3197, 0.8714], ["Ba", 0.7531, 0.7404, 0.9334], ["O", 0.2081, 0.5065, 0.8002], ["O", 0.2402, 0.1846, 0.4307], ["O", 0.1353, 0.5977, 0.6746], ["O", 0.3653, 0.8664, 0.9811], ["O", 0.6077, 0.6777, 0.737], ["O", 0.1985, 0.7244, 0.432], ["O", 0.9154, 0.2185, 0.5069], ["Ba", 0.7746, 0.0696, 0.4609], ["La", 0.7956, 0.2801, 0.7792], ["O", 0.4963, 0.477, 0.8967], ["O", 0.4298, 0.2972, 0.7634], ["La", 0.0126, 0.487, 0.8314], ["O", 0.8845, 0.0869, 0.7915], ["O", 0.1876, 0.0997, 0.7991], ["O", 0.2177, 0.0236, 0.9507], ["O", 0.2861, 0.5392, 0.5999], ["Ba", 0.9292, 0.9217, 0.7448], ["O", 0.9043, 0.5958, 0.7234], ["La", 0.6661, 0.4788, 0.8537], ["O", 0.9098, 0.7601, 0.6004], ["La", 0.0987, 0.2449, 0.4818], ["O", 0.3431, 0.7551, 0.8643], ["O", 0.4887, 0.9627, 0.597], ["O", 0.5311, 0.7141, 0.958], ["La", 0.2991, 0.4614, 0.6637], ["O", 0.4872, 0.287, 0.9592], ["O", 0.2722, 0.2519, 0.6543], ["Ba", 0.4281, 0.5462, 0.7559], ["O", 0.8015, 0.4723, 0.8054], ["O", 0.066, 0.89, 0.8674], ["O", 0.0888, 0.9275, 0.6919], ["O", 0.0228, 0.0378, 0.4383], ["O", 0.7519, 0.2822, 0.44], ["La", 0.6091, 0.3604, 0.6159], ["O", 0.4793, 0.5677, 0.4308], ["Ba", 0.3186, 0.2236, 0.9114], ["La", 0.4924, 0.8874, 0.8754], ["La", 0.4816, 0.1882, 0.8189], ["O", 0.7717, 0.0077, 0.6043], ["O", 0.1209, 0.6202, 0.9835], ["O", 0.0272, 0.4752, 0.4391], ["La", 0.6055, 0.6177, 0.6759], ["O", 0.6195, 0.7612, 0.629], ["O", 0.2172, 0.1137, 0.5067], ["O", 0.6619, 0.2716, 0.8412], ["La", 0.2749, 0.8195, 0.6853], ["O", 0.793, 0.5483, 0.519], ["O", 0.709, 0.5189, 0.9601], ["O", 0.6327, 0.1288, 0.987], ["O", 0.5224, 0.5473, 0.8191], ["O", 0.7891, 0.9272, 0.6894], ["O", 0.5539, 0.1738, 0.6504], ["La", 0.7254, 0.0134, 0.8248], ["O", 0.2822, 0.4601, 0.9601], ["O", 0.9946, 0.1208, 0.6421], ["O", 0.7428, 0.3296, 0.7207], ["O", 0.2371, 0.391, 0.4988], ["O", 0.3692, 0.3754, 0.4068], ["O", 0.8743, 0.3695, 0.9867], ["Ba", 0.44, 0.2094, 0.4849], ["La", 0.4939, 0.5002, 0.954], ["Ba", 0.5851, 0.6359, 0.4917], ["O", 0.4454, 0.9447, 0.6913], ["Ba", 0.1041, 0.6595, 0.6087], ["O", 0.9841, 0.6856, 0.7982], ["La", 0.3345, 0.5312, 0.8526], ["Ba", 0.5532, 0.8977, 0.7525], ["La", 0.9326, 0.9265, 0.6439], ["La", 0.3794, 0.1333, 0.617], ["Ba", 0.8977, 0.4345, 0.679]]}, "definitions": "The barrier for holes is the channel's valence edge less the insulator's, and that for electrons is the insulator's conduction edge less the channel's. By our own rule, the glass's valence edge passes over one filled level for every 20 anions, which in oxides usually puts it 0.2 to 0.7 eV under the highest, and with nitrogen can put it further. Its conduction edge passes over up to as many empty levels that are spread over fewer than ten atoms.", "run_times": ["r²SCAN and HSE06 on the channel's crystal in our DFT code (8 atoms): 44 s on 16 vCPUs (Intel Xeon).", "melt, quench and vibrations of the glass with PET-MAD, 6 runs (92 atoms): 1,150 to 1,596 s each on 4 vCPUs (AMD EPYC).", "r²SCAN relaxation of the glass in our DFT code, 6 runs (92 atoms): 134 to 683 s each on 16 vCPUs (AMD EPYC, Intel Xeon).", "levels of the glass in our DFT code, once with HSE06 and twice with dielectric-dependent PBE0, 6 runs (92 atoms): 277 to 799 s each on 16 vCPUs (AMD EPYC, Intel Xeon).", "melt and quench of the insulator on the channel with PET-MAD, 10 runs (212 atoms): 581 to 972 s each on 16 vCPUs (AMD EPYC, Intel Xeon).", "r²SCAN relaxation of the stack in our DFT code, 10 runs (212 atoms): 430 to 1,170 s each on 16 vCPUs (AMD EPYC, Intel Xeon)."]}